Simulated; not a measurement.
{"formula": "Ba2LaGaTe5", "space_group": "Cmc2_1", "property": "refractive index and optical absorption", "method": {"name": "r²SCAN+rVV10 by independent particles, moved to HSE06's gap, without excitons, local fields, phonons or spin–orbit coupling", "program": "dft", "known_error": "In our tests on 54 crystals with direct gaps over 1.2 eV, it missed the refractive index measured below the gap by 3% on average, while Abbe numbers were about a quarter too high, and absorption near the edge was often only half the measured."}, "notes": ["If p, d or f levels of Te form a band edge, spin–orbit coupling mixes them, which can brighten a weak or forbidden transition, though not one that parity forbids. r²SCAN+rVV10 misplaces the f levels of La, so the transitions from or to them are unreliable.", "The onsets share the error of HSE06's gap. In our tests on 150 semiconductors to which it gave 1 to 4 eV, HSE06 missed the measured gap by 0.3 eV on average, and was up to about 1 eV too narrow in ionic ones.", "The remaining notes are on the crystal's structure and ground state.", "Without spin–orbit coupling, a narrow gap in r²SCAN+rVV10 of a compound of Sb, Te, Hg or Tl can be too wide as well as too narrow.", "With spin–orbit coupling a gap in r²SCAN+rVV10 is usually too narrow, so it needn't be nearer the real one than the gap without."], "caution": "Some of these results are doubtful; see the notes after them.", "structure": {"cell": {"a": 4.549, "b": 20.348, "c": 14.267}, "sites": [["Ba", "4a", 0, 0.1207, 0], ["Ba", "4a", 0, 0.1217, 0.3529], ["La", "4a", 0, 0.1999, 0.6594], ["Ga", "4a", 0, 0.4419, 0.2668], ["Te", "4a", 0, 0.0352, 0.6628], ["Te", "4a", 0, 0.2993, 0.0061], ["Te", "4a", 0, 0.3155, 0.322], ["Te", "4a", 0, 0.353, 0.6761], ["Te", "4a", 0, 0.4979, 0.9257]], "relaxed_in": "r²SCAN+rVV10", "starting_structure": "a calculated one from the Alexandria database"}, "values": {"refractive_index_at_long_wavelengths": 2.74, "electronic_permittivity": 7.53, "refractive_index_at_589_nm": 2.96, "refractive_index_at_589_nm_by_polarisation": {"along a": 3.08, "along b": 2.9, "along c": 2.91}, "birefringence_at_long_wavelengths": 0.112, "birefringence_at_589_nm": 0.173, "abbe_number": null, "onset_of_direct_absorption_at_1_per_μm_eV": 1.18, "onset_above_band_gap_eV": 0.16, "onset_of_direct_absorption_at_10_per_μm_eV": 2.76, "direct_absorption_at_589_nm_per_μm": 4.5, "efficiency_of_an_ideal_solar_cell_0.5_μm_thick_by_direct_absorption_percent": 26.8}, "ground_state": {"method": "r²SCAN+rVV10", "program": "dft", "energy_above_hull_meV_per_atom": 13, "magnetic_order": "none"}, "notes_on_the_results": {"notes": ["Every transition is moved up by 0.37 eV, which makes the least direct gap 1.02 eV, as in HSE06. That is also its band gap.", "The transition across r²SCAN+rVV10's least direct gap, at Γ, is weak: its Kane energy 2|p|²/m is 0.36 eV, as a mean over polarisations (0.00 along a, 1.1 along b and 0.00 along c). The first transition at that point whose mean Kane energy is 1 eV or more lies 0.12 eV higher.", "The polarisations' onsets lie close together: their spread, from where one reaches 1 per μm to where all do, is 0.02 eV.", "Up to 8 eV, the mean ε₂, smoothed by 0.1 eV, has peaks of 10 at 3.9 eV and 11 at 5.5 eV.", "Light of 589 nm lies above the direct gap, so the index there is the real part of a complex one, which we haven't tested and which can change fast with the wavelength. The mean index rises by 0.2295 from 656 to 486 nm, for an Abbe number of 8.6, which doesn't count, since the crystal absorbs at or near those wavelengths.", "Sunlight (AM1.5G) offers 47.1 mA/cm² above the band gap of 1.02 eV, of which a film 500 nm thick on a mirror, with no reflection at its front, absorbs 40.1. With only the radiative loss of a perfect absorber with that gap, a film's efficiency would be 26.8%.", "Spin–orbit coupling, which is left out, narrows the least direct gap by 0.24 eV, and may move the onsets by as much. The absorption at 589 nm could then be much stronger."]}, "run_times": {"this_property": ["HSE06 single point with band energies (18 atoms, 24 k-points, bands at 3 k-points): 48 s on 32 vCPUs (AMD EPYC).", "r²SCAN+rVV10 single point with independent-particle optics (18 atoms, 81 k-points, 280 bands, k·p interpolation between the k-points): 1.7 min on 16 vCPUs (AMD EPYC).", "r²SCAN+rVV10 single point with independent-particle optics (18 atoms, 81 k-points, 1 k-point for the optics, 75 empty bands): 61 s on 16 vCPUs (AMD EPYC).", "Together these used 69 vCPU-minutes."]}}